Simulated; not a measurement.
{"formula": "K3NiPd2O6", "space_group": "C2/m", "property": "orbital make-up of the electronic states", "method": {"name": "r²SCAN+U (U = 2.4 eV on Ni), with Löwdin's projections of the states", "program": "our DFT code", "known_error": "In our tests on eleven compounds of Cr to Ni, VASP's U, which acts on other orbitals than our DFT code's, gave the d states 1 to 9 points more of the valence edge, in one made the lowest empty state another band's, and moved the d states' centre up by up to 0.4 eV and the anion's p down by up to 0.6 in the five where those were compared, while another choice of orbitals often changes a share by 10 to 60% of itself."}, "notes": ["Our DFT code projects the states on free atoms' orbitals, made orthogonal by Löwdin's method, and our own script averages over energy, so counts and shares are approximate.", "A shell's centre is the mean energy of the middle 80% of its filled states, over all its element's atoms, and its marks are the means around their 10% and 90% points. Its count includes its share of the bonds, so a formally empty shell has one too.", "What a shell has below the lowest energy that is counted, as in the 2s bands of N, O and F, is left out, so its count can be short.", "Energies are from the valence-band top, and states are counted down to −12 eV, or −17 for K 3p. A shell may have gaps between its marks, so its centre is a mean and needn't be a level. Weight in a distant band can pull a mark far out, and the centre too.", "The U lowers the filled states of the shell that it acts on and raises the empty ones, so these figures depend on its size.", "The shares of the highest filled and the lowest empty state are means over any states that are degenerate with them. Those within 0.3 eV can differ, since a flatter band nearby can outweigh that state.", "The rest of the states lies in shells that aren't named, such as most elements' outer s, or in no orbital, as between the atoms. Most metals' empty p shells aren't projected on, so their neighbours' counts and shares take in part of that weight.", "The remaining notes are on the crystal's structure and ground state.", "In our tests on oxides of divalent Mn or Ni, the gap in r²SCAN with a U was mostly too narrow, by up to 1.8 eV.", "r²SCAN+U can choose the wrong magnetic order, or give one to a crystal that really has none."], "caution": "The crystal's structure or ground state is in some doubt; see the notes after the results.", "structure": {"cell": {"a": 5.437, "b": 9.739, "c": 6.077, "beta": 107.27}, "sites": [["K", "2a", 0, 0, 0], ["K", "4g", 0, 0.3358, 0], ["Ni", "2d", 0, 0.5, 0.5], ["Pd", "4h", 0, 0.1675, 0.5], ["O", "4i", 0.2187, 0, 0.6707], ["O", "8j", 0.2328, 0.3325, 0.6749]], "relaxed_in": "r²SCAN+U (U = 2.4 eV on Ni)", "starting_structure": "a calculated one from the Alexandria database"}, "values": {"filled_shells": {"K 3p": {"electrons_per_atom": 5.9, "centre_eV": -14.39, "lower_mark_eV": -15.1, "upper_mark_eV": -14.0}, "Ni 3d": {"electrons_per_atom": 8.2, "centre_eV": -3.97, "lower_mark_eV": -6.4, "upper_mark_eV": -2.3}, "Pd 4d": {"electrons_per_atom": 8.1, "centre_eV": -4.32, "lower_mark_eV": -6.7, "upper_mark_eV": -1.9}, "O 2p": {"electrons_per_atom": 5.0, "centre_eV": -4.08, "lower_mark_eV": -6.5, "upper_mark_eV": -1.9}}, "shares_within_0.3_eV_of_the_valence_band_top_percent": {"O 2p": 48, "Pd 4d": 43, "the rest": 8}, "shares_within_0.3_eV_of_the_conduction_band_bottom_percent": {"O 2p": 49, "Pd 4d": 43, "the rest": 8}, "shares_of_the_highest_filled_state_percent": {"O 2p": 51, "Pd 4d": 41, "Ni 3d": 1, "the rest": 7}, "shares_of_the_lowest_empty_state_percent": {"O 2p": 45, "Pd 4d": 45, "the rest": 10}, "other_spins_edge_below_the_valence_band_top_eV": 1.53, "other_spins_edge_above_the_conduction_band_bottom_eV": 0.27, "top_and_bottom_have_opposite_spins": false}, "ground_state": {"method": "r²SCAN+U", "program": "our DFT code", "energy_above_hull_meV_per_atom": 57, "magnetic_order": "ferromagnetic", "kind_of_order_is_decided_in_this_method": false}, "notes_on_the_results": {"notes": ["The highest energy at which K 3p holds most of the states is −13.82 eV, and the next band begins 6.60 eV above that.", "The remaining notes are on the crystal's structure and ground state.", "The magnetic order is undecided, since the lowest states are too close to rank with confidence.", "The electrons with a U may settle in several states, and this is the lowest that a search found in this cell."]}, "run_times": {"this_property": ["Our DFT code, r²SCAN+U single point with density of states (12 atoms, 245 k-points, 1,440-point k-mesh for the density of states, spin-polarised): 83 s on 16 vCPUs (Intel Xeon)."]}}